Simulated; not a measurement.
{"formula": "YNiAl2", "space_group": "Cmcm", "property": "relaxed structure and ground state", "method": {"name": "r²SCAN0", "program": "dft", "in_general": "The crystal is relaxed with density functional theory in a plane-wave PAW code, using r²SCAN0, a hybrid of r²SCAN with a quarter of exact exchange, with spin. DFT starts from a learned potential's guess (PET-MAD or PET-OMat) where that lies near the starting structure, and from the starting structure too where the guess goes far. A few collinear magnetic orders are tried wherever a moment survives, and the relaxation keeps the starting symmetry unless such an order lowers it. All this is at 0 K, for perfectly ordered crystals, without zero-point energy, spin–orbit coupling, a Hubbard U or long-range dispersion forces. Here r²SCAN relaxes each crystal first and searches its magnetic orders. r²SCAN0 then relaxes it again on a coarser k-mesh, and its energy is corrected to the usual mesh by the change that r²SCAN shows between the two. In HSE06, where we tested it, that leaves an error of about 2 meV per atom in an insulator, and up to 20 in a metal. Where both functionals give a crystal no moments and a gap of over 0.15 eV, and r²SCAN shows that the coarser mesh displaces its structure, that is corrected in the same way.", "caveats": ["Elemental Ni's magnetic order and energy are in doubt, since its d orbitals have several states. In our tests in HSE06, a ferromagnet of lower symmetry lay 0.05 eV per atom below the cubic one that was compared."]}, "notes": ["r²SCAN0 began from r²SCAN's result, and ran on a coarser k-mesh. Its energy is corrected to the usual mesh by the change that r²SCAN shows between the two, which in a metal leaves it uncertain by 5 to 20 meV per atom.", "Elemental Ni's magnetic order and energy are in doubt, since its d orbitals have several states. In our tests in HSE06, a ferromagnet of lower symmetry lay 0.05 eV per atom below the cubic one that was compared."], "structure": {"cell": {"a": 4.009, "b": 10.318, "c": 6.795}, "sites": [["Y", "4c", 0, 0.0594, 0.25], ["Ni", "4c", 0, 0.7836, 0.25], ["Al", "8f", 0, 0.3377, 0.0558]], "relaxed_in": "r²SCAN0", "starting_structure": "a calculated one from the Materials Project", "before_relaxation": {"space_group": "Cmcm", "cell": {"a": 4.018, "b": 10.292, "c": 6.85}, "sites": [["Y", "4c", 0, 0.0592, 0.25], ["Ni", "4c", 0, 0.7838, 0.25], ["Al", "8f", 0, 0.3381, 0.0557]]}}, "values": {"volume_Å3_per_atom": 17.57, "density_g_per_cm3": 4.76, "formation_energy_eV_per_atom": -0.691, "band_gap_eV": 0.0, "magnetic_order": "none"}, "notes_on_the_results": {"notes": ["Relaxed YNiAl₂: space group Cmcm, 8 atoms in the primitive cell, 17.57 Å³ per atom, 4.76 g/cm³", "Neighbours: Y has 3 Ni (1 at 2.85 and 2 at 3.06 Å), 10 Al (4 at 3.08, 2 at 3.16 and 4 at 3.32 Å) and 2 Y at 3.61 Å. Ni has 6 Al (2 at 2.43 and 4 at 2.46 Å) and 3 Y (1 at 2.85 and 2 at 3.06 Å). Al has 3 Ni (1 at 2.43 and 2 at 2.46 Å), 3 Al (1 at 2.64 and 2 at 2.81 Å) and 5 Y (2 at 3.08, 1 at 3.16 and 2 at 3.32 Å).", "Formation energy: −0.691 eV per atom, from hcp Y (space group P6_3/mmc, antiferromagnetic in the lowest state that our search found in r²SCAN0, unlike the real metal), fcc Ni (space group Fm-3m, antiferromagnetic in the lowest state that our search found in r²SCAN0, unlike the real metal) and fcc Al (space group Fm-3m).", "Magnetism: no moments. No lower state with moments came from a search in r²SCAN, or from a start with high spins in r²SCAN0.", "r²SCAN had relaxed the crystal to 17.73 Å³ per atom.", "Band gap (r²SCAN0): none, so it is a metal."]}, "run_times": {"this_calculation": ["r²SCAN single point, 12 runs: from 4 s (8 atoms, 96 k-points) to 55 s (16 atoms, 150 k-points, spin-polarised, light settings) on 4 vCPUs, summing to 3.1 min.", "r²SCAN single point, 3 runs (spin-polarised, light settings): from 7 s (8 atoms, 240 k-points) to 18 s (16 atoms, 150 k-points) on 16 vCPUs, summing to 32 s.", "r²SCAN relaxation (8 atoms, 300 k-points, 5 steps): 11 s on 4 vCPUs (AMD EPYC 9R45).", "r²SCAN0 single point, 3 runs (8 atoms, 96 k-points): from 2.6 min to 6.7 min (spin-polarised) on 16 vCPUs (Intel Xeon), summing to 15 min.", "r²SCAN0 relaxation (8 atoms, 96 k-points, 5 steps): 4.7 min on 16 vCPUs (AMD EPYC).", "Together these used 5.5 vCPU-hours."]}}